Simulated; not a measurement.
{"formula": "HfNiGe", "space_group": "F-43m", "property": "piezoelectric response", "method": {"name": "r²SCAN, from the Berry phases and stresses of strained cells, the Born charges and the vibrations at Γ, at 0 K", "program": "dft", "known_error": "In our tests of r²SCAN on three crystals like wurtzite, d₃₃ was 2 to 20% from the measured one, and a soft crystal's coefficients, or those whose electrons' and atoms' parts largely cancel, can be much further off."}, "notes": ["The coefficients are the independent ones of one domain, in Voigt's notation, with x along a and y in the plane of a and b. e is for a held strain, and d for a free crystal. Both change sign in the inverted crystal.", "The values leave out spin–orbit coupling.", "The remaining notes are on the crystal's structure and ground state.", "In an intermetallic compound, boride, carbide or silicide of a transition metal, the gap in r²SCAN can be too wide as well as too narrow."], "values": {"largest_longitudinal_e_C_per_m2": 0.61, "largest_longitudinal_d_pC_per_N": 3.2, "largest_shear_d_pC_per_N": 5.5, "size_of_hydrostatic_d_pC_per_N": 0.0, "largest_longitudinal_g_mV_m_per_N": 16.0, "largest_thickness_coupling_k2_percent": 0.7, "largest_shear_thickness_coupling_k2_percent": 1.5, "largest_clamped_film_e31f_C_per_m2": 0.56, "largest_harvesting_figure_GPa": 1.6, "e_C_per_m2": {"e14": 0.53}, "d_pC_per_N": {"d14": 5.5}, "elastic_constants_GPa": {"C11": 275, "C12": 98.4, "C44": 96.3}}, "structure": {"cell": {"a": 5.818}, "sites": [["Hf", "4a", 0, 0, 0], ["Ni", "4c", 0.25, 0.25, 0.25], ["Ge", "4b", 0.5, 0.5, 0.5]], "relaxed_in": "r²SCAN", "starting_structure": "a calculated one from the Open Quantum Materials Database"}, "ground_state": {"method": "r²SCAN", "program": "dft", "energy_above_hull_meV_per_atom": 0, "magnetic_order": "none"}, "notes_on_the_results": {"notes": ["The longitudinal e is largest in size along [111], at +0.61 C/m². Of that, −0.06 comes from the electrons with the atoms held, and +0.67 from the atoms' shifts, to which the vibration at 246 cm⁻¹ (80% Ni and 12% Ge, by kinetic energy) gives +0.50.", "A plate's most nearly longitudinal thickness vibration has a coupling k² of up to 0.7%, with the plate's normal along [111]. Along it, the static permittivity with the cell held is 22.1, and the stiffness against stretching is 286 GPa. A shear thickness vibration's k² is up to 1.5%, with the normal along [110]. Its motion is along (x, y, z) = (0.00, 0.00, 1.00), with an e of 0.53 C/m² in size and a stiffness at zero field of 96.3 GPa. The static permittivity along that normal is 22.1.", "In a film that its substrate holds in the plane, the transverse coefficient e₃₁,f, which is the charge on its faces for a stretch in the plane, is up to 0.56 C/m² in size, with the film's normal along (x, y, z) = (0.42, 0.42, 0.81). With that normal, e₃₁,f is −0.56 C/m² for a stretch along (x, y, z) = (0.71, −0.71, 0.00), against −0.16 for one across that. Of the −0.56, +0.06 comes from the electrons with the atoms held, and −0.62 from the atoms' shifts, to which the vibration at 246 cm⁻¹ (80% Ni and 12% Ge, by kinetic energy) gives −0.46. The harvesting figure e₃₁,f²/ε is up to 1.6 GPa, with the normal along (x, y, z) = (0.42, 0.42, 0.81), where the film's relative permittivity is 22.3.", "In size, the largest longitudinal d is 3.2 pC/N, along [111]. The largest voltage coefficient g of a plate with electrodes on its faces, which is d over the free crystal's permittivity, both along its normal, is 16.0 mV m/N, along [111]. The largest shear coefficient of any cut is 5.5 pC/N in size, with the field along [001], and the shear in the plane normal to the field. The crystal isn't polar, so an equal pressure on all sides gives no polarisation."]}, "run_times": {"this_property": ["r²SCAN DFPT Γ-point phonons, permittivity and Born charges with their ground state (3 atoms, 7×7×7 k-mesh, further k-points of its own for the field's response): 24 s on 4 vCPUs (Intel Xeon).", "r²SCAN single point with Berry-phase polarisation, 3 runs (3 atoms, 8×8×8 k-mesh): 10 to 17 s each on 4 vCPUs (Intel Xeon), summing to 43 s.", "Together these used 4.5 vCPU-minutes."]}}